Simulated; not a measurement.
{"formula": "Ba3Al2Sn3", "space_group": "Cmcm", "property": "Mössbauer parameters", "of": {"nucleus": "119Sn"}, "method": {"name": "r²SCAN", "program": "dft", "known_error": "In our tests its isomer shifts missed 27 measured ones by 0.12 mm/s on average, and its splittings were typically a quarter off, and too large for tin(II)."}, "notes": ["The parameters are for atoms at rest. Velocities are for the γ ray of 23.87 keV. The splitting has the sign of eQVzz, for the excited level's tabulated quadrupole moment Q of −132 mb (Stone, IAEA, INDC(NDS)-0833, 2021). A site's number counts its element's sites in the structure's order.", "The isomer shift is against CaSnO₃ or SnO₂, from the density at the nucleus by a straight line that is fitted to the measured shifts of 27 sites. How well it ranks similar crystals hasn't been tested.", "Spin–orbit coupling is left out, which can move the gradients at and beside Sn. In our tests it moved some heavy elements' by next to nothing, and Bi's in Bi₂Se₃ by over half."], "values": {"sites": {"Sn1": {"isomer_shift_mm_per_s": 1.94, "quadrupole_splitting_mm_per_s": 1.45, "Vzz_1e21_V_per_m2": -17.5, "asymmetry": 0.13, "Vzz_axis": "along a"}, "Sn2": {"isomer_shift_mm_per_s": 2.04, "quadrupole_splitting_mm_per_s": -0.67, "Vzz_1e21_V_per_m2": 7.33, "asymmetry": 0.77, "Vzz_axis": "along a"}}, "mean_isomer_shift_mm_per_s": 2.01}, "structure": {"cell": {"a": 4.905, "b": 13.201, "c": 16.386}, "sites": [["Ba", "4c", 0, 0.1495, 0.25], ["Ba", "8f", 0, 0.431, 0.1037], ["Al", "8f", 0, 0.264, 0.6], ["Sn", "4c", 0, 0.8486, 0.25], ["Sn", "8f", 0, 0.1505, 0.0452]], "relaxed_in": "r²SCAN", "starting_structure": "a calculated one from the Alexandria database"}, "ground_state": {"method": "r²SCAN", "program": "dft", "energy_above_hull_meV_per_atom": 35, "magnetic_order": "none"}, "notes_on_the_results": {"notes": ["By Löwdin's projections, Sn1's valence shell holds 1.34 s and 3.01 p electrons, of which the p orbital along the axis of Vzz holds 1.15 electrons, and the two across it 0.93 each on average; Sn2's valence shell holds 1.33 s and 2.87 p electrons, of which the p orbital along the axis of Vzz holds 0.89 electrons, and the two across it 0.99 each on average. These counts move charge from anions to cations, so they compare only between sites with like neighbours, and to about 0.03 electron. In our tests such counts followed large changes of a gradient, but not always those of about 10%. In a few test crystals an s electron was worth about +3.6 mm/s of shift, and a p electron −0.4."]}, "run_times": {"this_property": ["r²SCAN single point with electric field gradients, 2 runs (16 atoms): 15 s (160 k-points) and 29 s (450 k-points) on 16 vCPUs (AMD EPYC).", "r²SCAN single point (16 atoms, 160 k-points): 19 s on 16 vCPUs (AMD EPYC).", "Together these used 17 vCPU-minutes."]}}